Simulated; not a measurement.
{"material": "amorphous Hf₆₂Al₂₂Si₈Zr₈ oxide", "nominal_atomic_percent": {"Al": 7.61, "Hf": 21.45, "O": 65.4, "Si": 2.77, "Zr": 2.77}, "how_its_cells_were_made": "The learned potential PET-MAD-S 1.6 cooled 6 melts of about 101 atoms (starting temperature 4000 to 4400 K) at 89 to 97 K/ps, with its pressure corrected to DFT's, to 45% of their starting temperature, and then to 300 K in a few ps. VASP, in r²SCAN+rVV10 without spin, then relaxed each glass's atoms and volume at 0 K. Springs kept the hot anions from pairing. So fast a quench leaves more disorder than a real glass has, and the composition may really crystallise or unmix.", "cell": "Number 3 of 6. One cell's values scatter about the glass's.", "atoms_in_the_cell": {"Al": 8, "Hf": 22, "O": 66, "Si": 3, "Zr": 2}, "structure": {"method": "A learned potential's quench, last relaxed in r²SCAN+rVV10 by our DFT code.", "cubic_cell_side_angstrom": 10.719, "positions_angstrom": {"Al": [[2.32, 0.18, 7.57], [0.47, 3.25, 1.09], [9.23, 8.79, 2.71], [7.43, 7.3, 4.98], [8.0, 0.2, 6.44], [4.06, 8.22, 10.29], [2.81, 8.27, 5.68], [9.67, 5.59, 0.25]], "Hf": [[7.78, 3.57, 1.51], [5.78, 4.59, 4.65], [1.95, 5.89, 0.41], [9.57, 5.75, 3.49], [7.58, 0.22, 0.66], [9.2, 2.32, 9.41], [1.05, 6.71, 8.28], [6.01, 3.72, 9.44], [5.04, 10.69, 8.57], [6.23, 1.42, 3.63], [4.24, 2.61, 6.7], [2.47, 2.48, 9.83], [8.81, 4.62, 6.9], [4.24, 6.7, 2.67], [0.36, 10.11, 5.12], [2.09, 1.95, 3.39], [2.52, 5.23, 5.4], [7.1, 7.11, 1.34], [4.05, 10.23, 2.37], [4.4, 3.6, 1.69], [9.45, 2.07, 3.98], [5.04, 6.73, 7.38]], "O": [[2.52, 2.81, 7.83], [4.53, 8.62, 6.06], [0.87, 5.76, 4.03], [0.58, 8.6, 8.25], [4.08, 1.77, 2.78], [2.01, 4.42, 9.84], [10.51, 7.54, 2.64], [8.19, 6.56, 10.21], [6.29, 10.49, 6.9], [7.43, 2.23, 10.64], [2.77, 6.92, 6.91], [0.2, 6.46, 10.11], [8.82, 3.88, 3.3], [8.55, 5.65, 1.66], [9.82, 10.19, 3.54], [7.83, 3.88, 8.62], [9.52, 9.93, 6.35], [7.05, 6.86, 7.72], [1.17, 8.33, 4.58], [6.24, 4.49, 0.6], [5.29, 2.58, 5.05], [7.12, 8.98, 5.24], [8.63, 1.04, 7.86], [4.38, 2.77, 10.56], [0.7, 0.86, 7.67], [4.31, 4.76, 6.25], [6.32, 10.56, 9.98], [3.81, 0.68, 6.75], [6.17, 3.35, 2.85], [5.43, 2.16, 8.21], [9.84, 3.43, 5.53], [2.23, 7.27, 2.05], [2.0, 9.7, 6.34], [0.56, 2.16, 10.38], [0.36, 5.03, 1.49], [7.19, 4.12, 5.93], [5.98, 0.22, 1.97], [1.07, 5.03, 6.78], [7.84, 1.16, 4.96], [5.16, 10.66, 4.47], [6.15, 6.02, 2.87], [9.35, 0.35, 10.24], [2.22, 0.0, 3.36], [3.04, 6.98, 4.39], [8.52, 8.75, 8.78], [8.14, 8.99, 1.31], [0.5, 1.4, 4.97], [8.8, 6.16, 5.31], [5.92, 6.51, 5.43], [3.76, 5.4, 1.12], [4.75, 8.58, 8.68], [8.15, 7.5, 3.34], [9.46, 3.77, 0.23], [3.9, 4.73, 3.59], [4.7, 8.56, 3.09], [5.29, 7.44, 0.65], [8.1, 1.61, 2.37], [0.19, 2.31, 2.58], [3.08, 0.45, 9.15], [2.3, 3.0, 1.51], [3.64, 9.58, 0.6], [10.2, 3.45, 8.07], [2.35, 3.13, 5.16], [5.07, 5.27, 8.7], [9.57, 6.35, 7.93], [2.65, 7.21, 9.76]], "Si": [[5.68, 9.64, 5.59], [8.32, 7.17, 8.67], [1.3, 7.24, 3.38]], "Zr": [[0.75, 2.8, 6.68], [9.95, 10.07, 8.5]]}}, "density": {"method": "The volume that VASP's r²SCAN+rVV10 gave after the learned potential's quench.", "known_error": "It was 4% from the measured density (root mean square) in 45 oxide glasses and dense films.", "g_per_cm3": 7.37}, "thermal_conductivity": {"method": "Calculated by the harmonic theory of Allen and Feldman, in r²SCAN+rVV10 without spin, by our plane-wave PAW DFT code. That relaxed the cell's atoms again at its volume, to 0.003 eV/Å, and found its force constants by perturbation theory, at 500 eV and Γ. They were interpolated to 4×4×4 wavevectors, with the long-ranged forces of the Born charges. A mode's diffusivity sums its couplings to the others by the heat flux, and we gave that sum's delta function a Gaussian's standard deviation of 1.2 meV, which is four spacings of the lower half of the modes. The modes have Bose–Einstein statistics, and the structure is frozen at every temperature. Anharmonicity, the long free paths of sound waves, any electrons' heat and a film's interfaces are left out.", "known_error": "It usually reads low, and it failed its check on films. For about 55 bulk oxide glasses at room temperature, it gave a median 0.8 of the measured value, and 0.65 to 1.1 for eight in ten. About a quarter of those were measured as diffusivities, which we multiplied by our own heat capacities. For 19 oxide and nitride films the median was 0.8 too, but that range was 0.5 to 1.6, and it predicted the changes between one laboratory's films no better than assuming none. In–Zn and In–Ga–Zn oxides read 0.45 to 0.75, and no oxide of Hf or Zr could be checked. Other temperatures are nearly unchecked, and the cold values can be much lower still, as Si₃N₄'s was at 100 K.", "at_300_k_w_per_m_k": 0.794, "along_x_y_and_z_at_300_k_w_per_m_k": [0.817, 0.779, 0.787], "by_temperature_w_per_m_k": {"100 K": 0.375, "150 K": 0.525, "200 K": 0.642, "250 K": 0.73, "300 K": 0.794, "400 K": 0.878, "500 K": 0.926, "600 K": 0.955}}, "dielectric_response": {"method": "Perturbation theory in r²SCAN+rVV10 by our DFT code, on a shifted 2×2×2 mesh, with the ions' part from the harmonic modes at Γ. One soft mode can dominate that part in a cell.", "known_error": "These weren't themselves checked against measurements. In 356 oxide cells both constants were a median 2% above those of a method in VASP, whose static constant erred by about 25% against measured oxides. That one was 1.6 to 1.8 times too high for five of nine films with much La or Zr, and only 0.4 to 0.6 of the four highest measured constants, those of Nb₂O₅, SrTa₂O₆, LaLuO₃ and a bismuth borate.", "electronic_dielectric_constant": 3.85, "static_dielectric_constant": 16.3, "mean_born_charges_e": {"Al": 2.94, "Hf": 4.87, "O": -2.3, "Si": 3.62, "Zr": 5.04}}, "run_times": ["r²SCAN+rVV10 relaxation, perturbation theory with a field and Allen–Feldman sums in our DFT code (101 atoms): 718 s on 16 vCPUs (AMD EPYC)."]}